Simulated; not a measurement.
{"material": "amorphous B₀.₈Ti₀.₂O₁.₁₆N₀.₂₉ on GaN", "family": "amorphous insulators on GaN and silicon carbide", "design": {"channel": "GaN", "host": "B", "guest": "Ti", "share": 0.2, "nitrogen": 0.2}, "what": "one periodic stack of amorphous B₀.₈Ti₀.₂O₁.₁₆N₀.₂₉ and GaN(0001), with two interfaces", "formula": "Ga120Ti11B44H18N138O70", "method": "Quenched from the melt with the learned potential PET-MAD, and partly relaxed in r²SCAN with the channel's inner planes held. The barriers use this stack's line-up, HSE06 edges for the channel, and dielectric-dependent PBE0 edges for the vibrating glass. The channel is two mirrored halves, whose backs are capped with hydrogen and face each other across a gap.", "check_against_measurements": {"summary": "Barriers for holes were compared with 18 photoemission values from three groups, mostly of simple oxides on GaN. A change of insulator within one group's values was 0.63 eV off, against 1.03 eV for predicting no change, but among the metal oxides alone it was hardly better than predicting no change. Barriers for electrons failed the same check (1.6 eV off, no better than no change), and oxynitrides, the interface's own dipole and the other properties are unchecked.", "properties": {"barrier for holes": {"bar": "missed, with an error in a change of 0.63 eV, where 0.5 was allowed and predicting no change gives 1.03", "least_change_taken_as_resolved": "0.65 eV"}}, "failed": {"barrier for electrons": "an error in a change of 1.63 eV, against a bar of 0.50 and 1.60 for predicting no change"}}, "known_limit": "Against 12 measured cases on GaN and SiC, ten of this method's conduction edges were within about 0.8 eV, as often high as low. MgO's was about 3 eV too low, and that of an oxide of Al and Ti 1.5 eV too high. So a change in the barrier for electrons between insulators was no better than predicting none.", "caveats": ["By our own rule, a cell is partly crystallised if its cations' strongest Bragg peak is over half a perfect crystal's. Glassy ones have 0.15 to 0.4 of it, and some lie between.", "The hybrid's gaps of these glasses can miss those of real films by about 2 eV either way. Silica's is 9.9 eV against a measured 8.9 (Afanas'ev and Stesmans, 2000), and MgO's barriers on GaN are 2.3 eV for holes and 0.1 for electrons, against a measured 1.2 and 2.8 (Supardan and colleagues, 2019)."], "quench_ps": 13.8, "partly_crystallised": false, "strongest_bragg_peak_of_the_cations": 0.111, "barriers_ev": {"electrons": 2.272, "holes": 0.494}, "r2scan_gap_at_one_k_point_ev": 0.9, "largest_force_left_ev_angstrom": 0.219, "structure_from_learned_potential": {"lattice_angstrom": [[9.567, 5.524, 0.0], [-9.567, 5.524, 0.0], [0.0, 0.0, 47.047]], "sites_fractional": [["Ga", 0.9976, 0.4935, 0.5969], ["Ga", 0.1584, 0.8209, 0.5958], ["Ga", 0.9938, 0.9957, 0.5958], ["Ga", 0.1658, 0.3248, 0.5961], ["Ga", 0.3323, 0.6621, 0.5982], ["Ga", 0.3356, 0.1703, 0.5919], ["Ga", 0.5007, 0.5082, 0.5938], ["Ga", 0.6593, 0.8232, 0.5908], ["Ga", 0.5065, 0.9994, 0.5963], ["Ga", 0.6618, 0.3351, 0.5979], ["Ga", 0.834, 0.667, 0.5948], ["Ga", 0.8283, 0.1673, 0.5926], ["N", 0.1644, 0.6582, 0.5825], ["N", 0.3328, 0.9956, 0.5859], ["N", 0.1629, 0.1587, 0.5816], ["N", 0.3262, 0.4944, 0.5827], ["N", 0.4956, 0.8288, 0.5822], ["N", 0.5017, 0.3397, 0.5815], ["N", 0.6708, 0.6662, 0.5796], ["N", 0.8259, 0.9966, 0.5827], ["N", 0.663, 0.1711, 0.5818], ["N", 0.8316, 0.4971, 0.5839], ["N", 0.9984, 0.8334, 0.5818], ["N", 0.0013, 0.3282, 0.5825], ["Ga", 0.1664, 0.6647, 0.5414], ["Ga", 0.333, 0.9983, 0.5414], ["Ga", 0.1655, 0.166, 0.5403], ["Ga", 0.3317, 0.4996, 0.5411], ["Ga", 0.498, 0.8322, 0.5406], ["Ga", 0.5019, 0.3353, 0.5402], ["Ga", 0.6676, 0.666, 0.5391], ["Ga", 0.8333, 0.9999, 0.5403], ["Ga", 0.6657, 0.1679, 0.5406], ["Ga", 0.8332, 0.4991, 0.5416], ["Ga", 0.9997, 0.8333, 0.5407], ["Ga", 0.0013, 0.3339, 0.5409], ["N", 0.0, 0.5, 0.5276], ["N", 0.1667, 0.8333, 0.5276], ["N", 0.0, 0.0, 0.5276], ["N", 0.1667, 0.3333, 0.5276], ["N", 0.3333, 0.6667, 0.5276], ["N", 0.3333, 0.1667, 0.5276], ["N", 0.5, 0.5, 0.5276], ["N", 0.6667, 0.8333, 0.5276], ["N", 0.5, 0.0, 0.5276], ["N", 0.6667, 0.3333, 0.5276], ["N", 0.8333, 0.6667, 0.5276], ["N", 0.8333, 0.1667, 0.5276], ["Ga", 0.0, 0.5, 0.486], ["Ga", 0.1667, 0.8333, 0.486], ["Ga", 0.0, 0.0, 0.486], ["Ga", 0.1667, 0.3333, 0.486], ["Ga", 0.3333, 0.6667, 0.486], ["Ga", 0.3333, 0.1667, 0.486], ["Ga", 0.5, 0.5, 0.486], ["Ga", 0.6667, 0.8333, 0.486], ["Ga", 0.5, 0.0, 0.486], ["Ga", 0.6667, 0.3333, 0.486], ["Ga", 0.8333, 0.6667, 0.486], ["Ga", 0.8333, 0.1667, 0.486], ["N", 0.1667, 0.6667, 0.4724], ["N", 0.3333, 1.0, 0.4724], ["N", 0.1667, 0.1667, 0.4724], ["N", 0.3333, 0.5, 0.4724], ["N", 0.5, 0.8333, 0.4724], ["N", 0.5, 0.3333, 0.4724], ["N", 0.6667, 0.6667, 0.4724], ["N", 0.8333, 1.0, 0.4724], ["N", 0.6667, 0.1667, 0.4724], ["N", 0.8333, 0.5, 0.4724], ["N", 0.0, 0.8333, 0.4724], ["N", 1.0, 0.3333, 0.4724], ["Ga", 0.1667, 0.6667, 0.4308], ["Ga", 0.3333, 1.0, 0.4308], ["Ga", 0.1667, 0.1667, 0.4308], ["Ga", 0.3333, 0.5, 0.4308], ["Ga", 0.5, 0.8333, 0.4308], ["Ga", 0.5, 0.3333, 0.4308], ["Ga", 0.6667, 0.6667, 0.4308], ["Ga", 0.8333, 1.0, 0.4308], ["Ga", 0.6667, 0.1667, 0.4308], ["Ga", 0.8333, 0.5, 0.4308], ["Ga", 0.0, 0.8333, 0.4308], ["Ga", 1.0, 0.3333, 0.4308], ["N", 0.0, 0.5, 0.4172], ["N", 0.1667, 0.8333, 0.4172], ["N", 0.0, 0.0, 0.4172], ["N", 0.1667, 0.3333, 0.4172], ["N", 0.3333, 0.6667, 0.4172], ["N", 0.3333, 0.1667, 0.4172], ["N", 0.5, 0.5, 0.4172], ["N", 0.6667, 0.8333, 0.4172], ["N", 0.5, 0.0, 0.4172], ["N", 0.6667, 0.3333, 0.4172], ["N", 0.8333, 0.6667, 0.4172], ["N", 0.8333, 0.1667, 0.4172], ["Ga", 0.0, 0.5, 0.3756], ["Ga", 0.1667, 0.8333, 0.3756], ["Ga", 0.0, 0.0, 0.3756], ["Ga", 0.1667, 0.3333, 0.3756], ["Ga", 0.3333, 0.6667, 0.3756], ["Ga", 0.3333, 0.1667, 0.3756], ["Ga", 0.5, 0.5, 0.3756], ["Ga", 0.6667, 0.8333, 0.3756], ["Ga", 0.5, 0.0, 0.3756], ["Ga", 0.6667, 0.3333, 0.3756], ["Ga", 0.8333, 0.6667, 0.3756], ["Ga", 0.8333, 0.1667, 0.3756], ["N", 0.1667, 0.6667, 0.362], ["N", 0.3333, 1.0, 0.362], ["N", 0.1667, 0.1667, 0.362], ["N", 0.3333, 0.5, 0.362], ["N", 0.5, 0.8333, 0.362], ["N", 0.5, 0.3333, 0.362], ["N", 0.6667, 0.6667, 0.362], ["N", 0.8333, 1.0, 0.362], ["N", 0.6667, 0.1667, 0.362], ["N", 0.8333, 0.5, 0.362], ["N", 0.0, 0.8333, 0.362], ["N", 1.0, 0.3333, 0.362], ["H", 0.3333, 1.0, 0.3403], ["H", 0.1667, 0.1667, 0.3403], ["H", 0.3333, 0.5, 0.3403], ["H", 0.5, 0.8333, 0.3403], ["H", 0.6667, 0.6667, 0.3403], ["H", 0.6667, 0.1667, 0.3403], ["H", 0.8333, 0.5, 0.3403], ["H", 0.0, 0.8333, 0.3403], ["H", 1.0, 0.3333, 0.3403], ["Ga", 0.0017, 0.5028, 0.0017], ["Ga", 0.1711, 0.8323, 0.0018], ["Ga", 1.0, 0.9968, 0.0011], ["Ga", 0.1629, 0.3272, 0.0017], ["Ga", 0.3255, 0.6588, 0.999], ["Ga", 0.3353, 0.1631, 0.9996], ["Ga", 0.4988, 0.5009, 0.9986], ["Ga", 0.6695, 0.8335, 0.9997], ["Ga", 0.5057, 0.9998, 0.0001], ["Ga", 0.6668, 0.3331, 0.0016], ["Ga", 0.8378, 0.6631, 0.0016], ["Ga", 0.8333, 0.1656, 0.9998], ["N", 0.1695, 0.6681, 0.0153], ["N", 0.338, 0.0, 0.0145], ["N", 0.1698, 0.1616, 0.0141], ["N", 0.3322, 0.4959, 0.0132], ["N", 0.4962, 0.8272, 0.0124], ["N", 0.4975, 0.3336, 0.0129], ["N", 0.6693, 0.6651, 0.0127], ["N", 0.8359, 0.9999, 0.014], ["N", 0.6661, 0.1669, 0.0144], ["N", 0.8321, 0.496, 0.015], ["N", 0.0023, 0.8287, 0.0143], ["N", 0.9986, 0.3332, 0.0138], ["Ga", 0.1677, 0.6672, 0.056], ["Ga", 0.3345, 0.0005, 0.0556], ["Ga", 0.1675, 0.1656, 0.0555], ["Ga", 0.3336, 0.4999, 0.055], ["Ga", 0.499, 0.8324, 0.0546], ["Ga", 0.4992, 0.3334, 0.0549], ["Ga", 0.6669, 0.6666, 0.0548], ["Ga", 0.8336, 0.0002, 0.0552], ["Ga", 0.6665, 0.1665, 0.0555], ["Ga", 0.8333, 0.4994, 0.056], ["Ga", 0.0005, 0.8327, 0.0557], ["Ga", 0.9992, 0.3329, 0.0553], ["N", 0.0, 0.5, 0.0688], ["N", 0.1667, 0.8333, 0.0688], ["N", 0.0, 0.0, 0.0688], ["N", 0.1667, 0.3333, 0.0688], ["N", 0.3333, 0.6667, 0.0688], ["N", 0.3333, 0.1667, 0.0688], ["N", 0.5, 0.5, 0.0688], ["N", 0.6667, 0.8333, 0.0688], ["N", 0.5, 0.0, 0.0688], ["N", 0.6667, 0.3333, 0.0688], ["N", 0.8333, 0.6667, 0.0688], ["N", 0.8333, 0.1667, 0.0688], ["Ga", 0.0, 0.5, 0.1104], ["Ga", 0.1667, 0.8333, 0.1104], ["Ga", 0.0, 0.0, 0.1104], ["Ga", 0.1667, 0.3333, 0.1104], ["Ga", 0.3333, 0.6667, 0.1104], ["Ga", 0.3333, 0.1667, 0.1104], ["Ga", 0.5, 0.5, 0.1104], ["Ga", 0.6667, 0.8333, 0.1104], ["Ga", 0.5, 0.0, 0.1104], ["Ga", 0.6667, 0.3333, 0.1104], ["Ga", 0.8333, 0.6667, 0.1104], ["Ga", 0.8333, 0.1667, 0.1104], ["N", 0.1667, 0.6667, 0.124], ["N", 0.3333, 1.0, 0.124], ["N", 0.1667, 0.1667, 0.124], ["N", 0.3333, 0.5, 0.124], ["N", 0.5, 0.8333, 0.124], ["N", 0.5, 0.3333, 0.124], ["N", 0.6667, 0.6667, 0.124], ["N", 0.8333, 1.0, 0.124], ["N", 0.6667, 0.1667, 0.124], ["N", 0.8333, 0.5, 0.124], ["N", 0.0, 0.8333, 0.124], ["N", 1.0, 0.3333, 0.124], ["Ga", 0.1667, 0.6667, 0.1656], ["Ga", 0.3333, 1.0, 0.1656], ["Ga", 0.1667, 0.1667, 0.1656], ["Ga", 0.3333, 0.5, 0.1656], ["Ga", 0.5, 0.8333, 0.1656], ["Ga", 0.5, 0.3333, 0.1656], ["Ga", 0.6667, 0.6667, 0.1656], ["Ga", 0.8333, 1.0, 0.1656], ["Ga", 0.6667, 0.1667, 0.1656], ["Ga", 0.8333, 0.5, 0.1656], ["Ga", 0.0, 0.8333, 0.1656], ["Ga", 1.0, 0.3333, 0.1656], ["N", 0.0, 0.5, 0.1792], ["N", 0.1667, 0.8333, 0.1792], ["N", 0.0, 0.0, 0.1792], ["N", 0.1667, 0.3333, 0.1792], ["N", 0.3333, 0.6667, 0.1792], ["N", 0.3333, 0.1667, 0.1792], ["N", 0.5, 0.5, 0.1792], ["N", 0.6667, 0.8333, 0.1792], ["N", 0.5, 0.0, 0.1792], ["N", 0.6667, 0.3333, 0.1792], ["N", 0.8333, 0.6667, 0.1792], ["N", 0.8333, 0.1667, 0.1792], ["Ga", 0.0, 0.5, 0.2208], ["Ga", 0.1667, 0.8333, 0.2208], ["Ga", 0.0, 0.0, 0.2208], ["Ga", 0.1667, 0.3333, 0.2208], ["Ga", 0.3333, 0.6667, 0.2208], ["Ga", 0.3333, 0.1667, 0.2208], ["Ga", 0.5, 0.5, 0.2208], ["Ga", 0.6667, 0.8333, 0.2208], ["Ga", 0.5, 0.0, 0.2208], ["Ga", 0.6667, 0.3333, 0.2208], ["Ga", 0.8333, 0.6667, 0.2208], ["Ga", 0.8333, 0.1667, 0.2208], ["N", 0.1667, 0.6667, 0.2344], ["N", 0.3333, 1.0, 0.2344], ["N", 0.1667, 0.1667, 0.2344], ["N", 0.3333, 0.5, 0.2344], ["N", 0.5, 0.8333, 0.2344], ["N", 0.5, 0.3333, 0.2344], ["N", 0.6667, 0.6667, 0.2344], ["N", 0.8333, 1.0, 0.2344], ["N", 0.6667, 0.1667, 0.2344], ["N", 0.8333, 0.5, 0.2344], ["N", 0.0, 0.8333, 0.2344], ["N", 1.0, 0.3333, 0.2344], ["H", 0.3333, 1.0, 0.2561], ["H", 0.1667, 0.1667, 0.2561], ["H", 0.3333, 0.5, 0.2561], ["H", 0.5, 0.8333, 0.2561], ["H", 0.6667, 0.6667, 0.2561], ["H", 0.6667, 0.1667, 0.2561], ["H", 0.8333, 0.5, 0.2561], ["H", 0.0, 0.8333, 0.2561], ["H", 1.0, 0.3333, 0.2561], ["O", 0.2431, 0.5519, 0.8688], ["N", 0.7267, 0.4833, 0.8222], ["O", 0.4032, 0.6524, 0.7237], ["O", 0.8429, 0.6209, 0.9614], ["O", 0.9569, 0.9782, 0.6338], ["Ti", 0.5281, 0.1962, 0.9402], ["N", 0.6002, 0.8534, 0.9048], ["O", 0.6637, 0.8486, 0.9616], ["O", 0.7386, 0.6762, 0.9159], ["O", 0.7061, 0.9987, 0.6698], ["N", 0.6108, 0.3131, 0.6377], ["B", 0.0331, 0.9668, 0.6552], ["B", 0.2289, 0.3389, 0.7163], ["O", 0.2672, 0.5978, 0.9617], ["O", 0.9836, 0.2298, 0.7595], ["B", 0.7224, 0.8518, 0.8079], ["O", 0.2387, 0.6507, 0.7863], ["B", 0.5781, 0.3983, 0.8144], ["Ti", 0.207, 0.4105, 0.8949], ["Ti", 0.661, 0.22, 0.7934], ["N", 0.5597, 0.0458, 0.7712], ["N", 0.0236, 0.5512, 0.9632], ["O", 0.9325, 0.2935, 0.6754], ["N", 0.423, 0.6258, 0.6721], ["Ti", 0.0722, 0.8671, 0.8398], ["B", 0.5984, 0.3085, 0.8923], ["Ti", 0.8913, 0.727, 0.8959], ["B", 0.8944, 0.2338, 0.9035], ["N", 0.3436, 0.1216, 0.9567], ["O", 0.1219, 0.5196, 0.92], ["O", 0.6306, 0.7021, 0.736], ["O", 0.1636, 0.2726, 0.6344], ["B", 0.506, 0.5971, 0.6533], ["B", 0.5325, 0.1699, 0.6935], ["O", 0.6589, 0.1295, 0.8259], ["O", 0.3601, 0.4341, 0.7063], ["O", 0.8102, 0.6869, 0.7129], ["Ti", 0.6625, 0.9848, 0.9415], ["O", 0.0601, 0.8608, 0.911], ["O", 0.0715, 0.7406, 0.6297], ["B", 0.2282, 0.5837, 0.8117], ["B", 0.9899, 0.2277, 0.6902], ["N", 0.0465, 0.473, 0.7535], ["O", 0.9212, 0.0874, 0.696], ["O", 0.5866, 0.5423, 0.6642], ["O", 0.1094, 0.2576, 0.9657], ["O", 0.93, 0.5785, 0.9185], ["O", 0.3642, 0.2467, 0.6315], ["O", 0.7455, 0.85, 0.6973], ["B", 0.1225, 0.5443, 0.8581], ["O", 0.5465, 0.1733, 0.9014], ["B", 0.1539, 0.6099, 0.7639], ["B", 0.5297, 0.0696, 0.7441], ["Ti", 0.9772, 0.687, 0.6615], ["N", 0.2332, 0.8567, 0.8497], ["O", 0.433, 0.6012, 0.9139], ["B", 0.6031, 0.9889, 0.8269], ["N", 0.6308, 0.912, 0.8047], ["O", 0.5702, 0.0035, 0.6327], ["B", 0.8427, 0.9209, 0.8523], ["O", 0.2112, 0.2803, 0.7419], ["B", 0.9344, 0.5833, 0.9483], ["B", 0.3971, 0.5702, 0.701], ["B", 0.1797, 0.2595, 0.9427], ["O", 0.8772, 0.3455, 0.9097], ["O", 0.6978, 0.7304, 0.7964], ["Ti", 0.8166, 0.6532, 0.798], ["B", 0.9514, 0.3324, 0.763], ["B", 0.7162, 0.9693, 0.8913], ["O", 0.2196, 0.8715, 0.9614], ["O", 0.355, 0.8027, 0.6804], ["O", 0.5152, 0.6245, 0.6249], ["O", 0.3312, 0.5569, 0.8176], ["O", 0.5352, 0.663, 0.8689], ["B", 0.7929, 0.9813, 0.6878], ["B", 0.5736, 0.9228, 0.7778], ["B", 0.7447, 0.4848, 0.8525], ["B", 0.3618, 0.8875, 0.8484], ["O", 0.7792, 0.1353, 0.963], ["O", 0.9196, 0.8714, 0.8665], ["B", 0.4127, 0.5176, 0.9367], ["O", 0.4839, 0.4284, 0.826], ["O", 0.2847, 0.3916, 0.9321], ["B", 0.5307, 0.7132, 0.8959], ["B", 0.9103, 0.3073, 0.6479], ["O", 0.1626, 0.0594, 0.8313], ["B", 0.7103, 0.5685, 0.6534], ["O", 0.4894, 0.9126, 0.8452], ["O", 0.6524, 0.3493, 0.9616], ["O", 0.0155, 0.5212, 0.8753], ["N", 0.1325, 0.1741, 0.787], ["N", 0.1766, 0.0798, 0.6608], ["Ti", 0.4075, 0.512, 0.8476], ["B", 0.732, 0.75, 0.7161], ["B", 0.8375, 0.612, 0.7327], ["O", 0.2391, 0.9325, 0.6897], ["B", 0.2778, 0.053, 0.6758], ["O", 0.3171, 0.7033, 0.6349], ["Ti", 0.6613, 0.5232, 0.9404], ["O", 0.1542, 0.1531, 0.9251], ["O", 0.1362, 0.6948, 0.7442], ["B", 0.3632, 0.7109, 0.6617], ["N", 0.5115, 0.5237, 0.9575], ["N", 0.4257, 0.1567, 0.673], ["N", 0.9939, 0.7674, 0.8088], ["O", 0.8245, 0.3024, 0.7742], ["O", 0.3079, 0.3653, 0.8719], ["O", 0.9817, 0.8466, 0.6707], ["B", 0.2373, 0.8088, 0.6853], ["B", 0.1479, 0.1177, 0.809], ["B", 0.1088, 0.2284, 0.7628], ["O", 0.8374, 0.6042, 0.8663], ["O", 0.7801, 0.5035, 0.667], ["O", 0.8089, 0.6049, 0.7605], ["O", 0.8143, 0.1777, 0.6335], ["N", 0.491, 0.0115, 0.9567], ["O", 0.5293, 0.8251, 0.7571], ["O", 0.759, 0.9637, 0.8637], ["B", 0.521, 0.7265, 0.7395], ["O", 0.1101, 0.6882, 0.6838], ["B", 0.6918, 0.058, 0.6462], ["O", 0.9049, 0.5452, 0.722], ["B", 0.9862, 0.4873, 0.905], ["O", 0.6601, 0.3604, 0.8671], ["Ti", 0.1316, 0.9875, 0.9393], ["B", 0.0179, 0.5662, 0.737], ["B", 0.3499, 0.9891, 0.9586], ["B", 0.2265, 0.2039, 0.6436], ["O", 0.847, 0.9245, 0.8232], ["O", 0.1235, 0.3111, 0.6978], ["B", 0.1429, 0.5586, 0.9487], ["O", 0.9992, 0.9488, 0.9636], ["O", 0.574, 0.3855, 0.9129], ["O", 0.7906, 0.6595, 0.6333], ["O", 0.9573, 0.4295, 0.6345], ["B", 0.6917, 0.3582, 0.6637], ["O", 0.1153, 0.5523, 0.829], ["N", 0.5103, 0.101, 0.7192], ["O", 0.0281, 0.2704, 0.8925], ["N", 0.7849, 0.0925, 0.9079], ["O", 0.5425, 0.291, 0.7953], ["B", 0.4692, 0.237, 0.6476], ["O", 0.6691, 0.273, 0.6859]]}, "structure_after_r2scan": {"lattice_angstrom": [[9.567, 5.524, 0.0], [-9.567, 5.524, 0.0], [0.0, 0.0, 47.047]], "sites_fractional": [["Ga", 0.9958, 0.4959, 0.597], ["Ga", 0.1591, 0.8209, 0.5989], ["Ga", 0.9973, 0.9984, 0.5966], ["Ga", 0.1655, 0.3288, 0.5963], ["Ga", 0.338, 0.6707, 0.5976], ["Ga", 0.3378, 0.1735, 0.5931], ["Ga", 0.4996, 0.5145, 0.5933], ["Ga", 0.659, 0.8299, 0.5965], ["Ga", 0.5081, 0.9907, 0.5972], ["Ga", 0.6625, 0.3427, 0.599], ["Ga", 0.8341, 0.6767, 0.5956], ["Ga", 0.8296, 0.1669, 0.5935], ["N", 0.1631, 0.6601, 0.5833], ["N", 0.3354, 0.9979, 0.5873], ["N", 0.1659, 0.1631, 0.5822], ["N", 0.3242, 0.4975, 0.5823], ["N", 0.4984, 0.8298, 0.5802], ["N", 0.5018, 0.3434, 0.5817], ["N", 0.6686, 0.672, 0.5798], ["N", 0.8306, 0.9986, 0.583], ["N", 0.6623, 0.1728, 0.5838], ["N", 0.8314, 0.5042, 0.5844], ["N", 0.0031, 0.8374, 0.5823], ["N", 0.0001, 0.3306, 0.5825], ["Ga", 0.1663, 0.6655, 0.542], ["Ga", 0.3331, 0.998, 0.5423], ["Ga", 0.1656, 0.1661, 0.5409], ["Ga", 0.3316, 0.5002, 0.541], ["Ga", 0.5, 0.8323, 0.5402], ["Ga", 0.5018, 0.3358, 0.5406], ["Ga", 0.6675, 0.668, 0.5398], ["Ga", 0.8326, 0.9986, 0.5414], ["Ga", 0.6652, 0.1678, 0.5417], ["Ga", 0.8329, 0.5006, 0.5421], ["Ga", 0.0005, 0.8339, 0.5413], ["Ga", 0.001, 0.3339, 0.5411], ["N", 0.0, 0.5, 0.5276], ["N", 0.1667, 0.8333, 0.5276], ["N", 0.0, 0.0, 0.5276], ["N", 0.1667, 0.3333, 0.5276], ["N", 0.3333, 0.6667, 0.5276], ["N", 0.3333, 0.1667, 0.5276], ["N", 0.5, 0.5, 0.5276], ["N", 0.6667, 0.8333, 0.5276], ["N", 0.5, 0.0, 0.5276], ["N", 0.6667, 0.3333, 0.5276], ["N", 0.8333, 0.6667, 0.5276], ["N", 0.8333, 0.1667, 0.5276], ["Ga", 0.0, 0.5, 0.486], ["Ga", 0.1667, 0.8333, 0.486], ["Ga", 0.0, 0.0, 0.486], ["Ga", 0.1667, 0.3333, 0.486], ["Ga", 0.3333, 0.6667, 0.486], ["Ga", 0.3333, 0.1667, 0.486], ["Ga", 0.5, 0.5, 0.486], ["Ga", 0.6667, 0.8333, 0.486], ["Ga", 0.5, 0.0, 0.486], ["Ga", 0.6667, 0.3333, 0.486], ["Ga", 0.8333, 0.6667, 0.486], ["Ga", 0.8333, 0.1667, 0.486], ["N", 0.1667, 0.6667, 0.4724], ["N", 0.3333, 1.0, 0.4724], ["N", 0.1667, 0.1667, 0.4724], ["N", 0.3333, 0.5, 0.4724], ["N", 0.5, 0.8333, 0.4724], ["N", 0.5, 0.3333, 0.4724], ["N", 0.6667, 0.6667, 0.4724], ["N", 0.8333, 1.0, 0.4724], ["N", 0.6667, 0.1667, 0.4724], ["N", 0.8333, 0.5, 0.4724], ["N", 0.0, 0.8333, 0.4724], ["N", 1.0, 0.3333, 0.4724], ["Ga", 0.1667, 0.6667, 0.4308], ["Ga", 0.3333, 1.0, 0.4308], ["Ga", 0.1667, 0.1667, 0.4308], ["Ga", 0.3333, 0.5, 0.4308], ["Ga", 0.5, 0.8333, 0.4308], ["Ga", 0.5, 0.3333, 0.4308], ["Ga", 0.6667, 0.6667, 0.4308], ["Ga", 0.8333, 1.0, 0.4308], ["Ga", 0.6667, 0.1667, 0.4308], ["Ga", 0.8333, 0.5, 0.4308], ["Ga", 0.0, 0.8333, 0.4308], ["Ga", 1.0, 0.3333, 0.4308], ["N", 0.0, 0.5, 0.4172], ["N", 0.1667, 0.8333, 0.4172], ["N", 0.0, 0.0, 0.4172], ["N", 0.1667, 0.3333, 0.4172], ["N", 0.3333, 0.6667, 0.4172], ["N", 0.3333, 0.1667, 0.4172], ["N", 0.5, 0.5, 0.4172], ["N", 0.6667, 0.8333, 0.4172], ["N", 0.5, 0.0, 0.4172], ["N", 0.6667, 0.3333, 0.4172], ["N", 0.8333, 0.6667, 0.4172], ["N", 0.8333, 0.1667, 0.4172], ["Ga", 0.0, 0.5, 0.3756], ["Ga", 0.1667, 0.8333, 0.3756], ["Ga", 0.0, 0.0, 0.3756], ["Ga", 0.1667, 0.3333, 0.3756], ["Ga", 0.3333, 0.6667, 0.3756], ["Ga", 0.3333, 0.1667, 0.3756], ["Ga", 0.5, 0.5, 0.3756], ["Ga", 0.6667, 0.8333, 0.3756], ["Ga", 0.5, 0.0, 0.3756], ["Ga", 0.6667, 0.3333, 0.3756], ["Ga", 0.8333, 0.6667, 0.3756], ["Ga", 0.8333, 0.1667, 0.3756], ["N", 0.1667, 0.6667, 0.362], ["N", 0.3333, 1.0, 0.362], ["N", 0.1667, 0.1667, 0.362], ["N", 0.3333, 0.5, 0.362], ["N", 0.5, 0.8333, 0.362], ["N", 0.5, 0.3333, 0.362], ["N", 0.6667, 0.6667, 0.362], ["N", 0.8333, 1.0, 0.362], ["N", 0.6667, 0.1667, 0.362], ["N", 0.8333, 0.5, 0.362], ["N", 0.0, 0.8333, 0.362], ["N", 1.0, 0.3333, 0.362], ["H", 0.3333, 1.0, 0.3403], ["H", 0.1667, 0.1667, 0.3403], ["H", 0.3333, 0.5, 0.3403], ["H", 0.5, 0.8333, 0.3403], ["H", 0.6667, 0.6667, 0.3403], ["H", 0.6667, 0.1667, 0.3403], ["H", 0.8333, 0.5, 0.3403], ["H", 0.0, 0.8333, 0.3403], ["H", 1.0, 0.3333, 0.3403], ["Ga", 0.0018, 0.5056, 0.0012], ["Ga", 0.1711, 0.8343, 0.0013], ["Ga", 0.0006, 0.9991, 0.0009], ["Ga", 0.1636, 0.3294, 0.0011], ["Ga", 0.3246, 0.6603, 0.9986], ["Ga", 0.3352, 0.1653, 0.999], ["Ga", 0.4989, 0.504, 0.9975], ["Ga", 0.6702, 0.8365, 0.9994], ["Ga", 0.5061, 0.0022, 0.9999], ["Ga", 0.6667, 0.336, 0.0011], ["Ga", 0.8375, 0.6656, 0.0013], ["Ga", 0.8331, 0.1685, 0.9994], ["N", 0.1698, 0.6704, 0.0152], ["N", 0.3381, 0.0021, 0.0143], ["N", 0.1699, 0.1638, 0.0141], ["N", 0.3327, 0.4983, 0.0129], ["N", 0.4965, 0.8292, 0.0122], ["N", 0.4976, 0.3364, 0.0126], ["N", 0.6693, 0.6674, 0.0124], ["N", 0.8365, 0.0028, 0.0139], ["N", 0.6658, 0.1695, 0.0144], ["N", 0.8322, 0.4983, 0.0149], ["N", 0.0026, 0.8307, 0.0141], ["N", 0.9995, 0.3358, 0.0135], ["Ga", 0.1678, 0.6676, 0.0557], ["Ga", 0.3344, 0.0008, 0.0553], ["Ga", 0.1676, 0.166, 0.0552], ["Ga", 0.3337, 0.5001, 0.0546], ["Ga", 0.4988, 0.8325, 0.0543], ["Ga", 0.4989, 0.3337, 0.0545], ["Ga", 0.6667, 0.6667, 0.0545], ["Ga", 0.8338, 0.0006, 0.055], ["Ga", 0.6663, 0.1669, 0.0553], ["Ga", 0.8332, 0.4995, 0.0558], ["Ga", 0.0006, 0.8329, 0.0554], ["Ga", 0.9994, 0.3333, 0.0549], ["N", 0.0, 0.5, 0.0688], ["N", 0.1667, 0.8333, 0.0688], ["N", 0.0, 0.0, 0.0688], ["N", 0.1667, 0.3333, 0.0688], ["N", 0.3333, 0.6667, 0.0688], ["N", 0.3333, 0.1667, 0.0688], ["N", 0.5, 0.5, 0.0688], ["N", 0.6667, 0.8333, 0.0688], ["N", 0.5, 0.0, 0.0688], ["N", 0.6667, 0.3333, 0.0688], ["N", 0.8333, 0.6667, 0.0688], ["N", 0.8333, 0.1667, 0.0688], ["Ga", 0.0, 0.5, 0.1104], ["Ga", 0.1667, 0.8333, 0.1104], ["Ga", 0.0, 0.0, 0.1104], ["Ga", 0.1667, 0.3333, 0.1104], ["Ga", 0.3333, 0.6667, 0.1104], ["Ga", 0.3333, 0.1667, 0.1104], ["Ga", 0.5, 0.5, 0.1104], ["Ga", 0.6667, 0.8333, 0.1104], ["Ga", 0.5, 0.0, 0.1104], ["Ga", 0.6667, 0.3333, 0.1104], ["Ga", 0.8333, 0.6667, 0.1104], ["Ga", 0.8333, 0.1667, 0.1104], ["N", 0.1667, 0.6667, 0.124], ["N", 0.3333, 1.0, 0.124], ["N", 0.1667, 0.1667, 0.124], ["N", 0.3333, 0.5, 0.124], ["N", 0.5, 0.8333, 0.124], ["N", 0.5, 0.3333, 0.124], ["N", 0.6667, 0.6667, 0.124], ["N", 0.8333, 1.0, 0.124], ["N", 0.6667, 0.1667, 0.124], ["N", 0.8333, 0.5, 0.124], ["N", 0.0, 0.8333, 0.124], ["N", 1.0, 0.3333, 0.124], ["Ga", 0.1667, 0.6667, 0.1656], ["Ga", 0.3333, 1.0, 0.1656], ["Ga", 0.1667, 0.1667, 0.1656], ["Ga", 0.3333, 0.5, 0.1656], ["Ga", 0.5, 0.8333, 0.1656], ["Ga", 0.5, 0.3333, 0.1656], ["Ga", 0.6667, 0.6667, 0.1656], ["Ga", 0.8333, 1.0, 0.1656], ["Ga", 0.6667, 0.1667, 0.1656], ["Ga", 0.8333, 0.5, 0.1656], ["Ga", 0.0, 0.8333, 0.1656], ["Ga", 1.0, 0.3333, 0.1656], ["N", 0.0, 0.5, 0.1792], ["N", 0.1667, 0.8333, 0.1792], ["N", 0.0, 0.0, 0.1792], ["N", 0.1667, 0.3333, 0.1792], ["N", 0.3333, 0.6667, 0.1792], ["N", 0.3333, 0.1667, 0.1792], ["N", 0.5, 0.5, 0.1792], ["N", 0.6667, 0.8333, 0.1792], ["N", 0.5, 0.0, 0.1792], ["N", 0.6667, 0.3333, 0.1792], ["N", 0.8333, 0.6667, 0.1792], ["N", 0.8333, 0.1667, 0.1792], ["Ga", 0.0, 0.5, 0.2208], ["Ga", 0.1667, 0.8333, 0.2208], ["Ga", 0.0, 0.0, 0.2208], ["Ga", 0.1667, 0.3333, 0.2208], ["Ga", 0.3333, 0.6667, 0.2208], ["Ga", 0.3333, 0.1667, 0.2208], ["Ga", 0.5, 0.5, 0.2208], ["Ga", 0.6667, 0.8333, 0.2208], ["Ga", 0.5, 0.0, 0.2208], ["Ga", 0.6667, 0.3333, 0.2208], ["Ga", 0.8333, 0.6667, 0.2208], ["Ga", 0.8333, 0.1667, 0.2208], ["N", 0.1667, 0.6667, 0.2344], ["N", 0.3333, 1.0, 0.2344], ["N", 0.1667, 0.1667, 0.2344], ["N", 0.3333, 0.5, 0.2344], ["N", 0.5, 0.8333, 0.2344], ["N", 0.5, 0.3333, 0.2344], ["N", 0.6667, 0.6667, 0.2344], ["N", 0.8333, 1.0, 0.2344], ["N", 0.6667, 0.1667, 0.2344], ["N", 0.8333, 0.5, 0.2344], ["N", 0.0, 0.8333, 0.2344], ["N", 1.0, 0.3333, 0.2344], ["H", 0.3333, 1.0, 0.2561], ["H", 0.1667, 0.1667, 0.2561], ["H", 0.3333, 0.5, 0.2561], ["H", 0.5, 0.8333, 0.2561], ["H", 0.6667, 0.6667, 0.2561], ["H", 0.6667, 0.1667, 0.2561], ["H", 0.8333, 0.5, 0.2561], ["H", 0.0, 0.8333, 0.2561], ["H", 1.0, 0.3333, 0.2561], ["O", 0.238, 0.5673, 0.8679], ["N", 0.714, 0.4898, 0.8194], ["O", 0.3918, 0.7266, 0.7195], ["O", 0.84, 0.6264, 0.9615], ["O", 0.9802, 0.0017, 0.6351], ["Ti", 0.5339, 0.202, 0.9402], ["N", 0.5968, 0.8655, 0.9052], ["O", 0.6719, 0.8591, 0.9614], ["O", 0.7505, 0.6979, 0.9152], ["O", 0.7374, 0.0085, 0.6721], ["N", 0.6191, 0.3447, 0.6391], ["B", 0.0509, 0.9935, 0.6578], ["B", 0.2161, 0.4241, 0.7194], ["O", 0.264, 0.6007, 0.9615], ["O", 0.9959, 0.3206, 0.7685], ["B", 0.7336, 0.8869, 0.8066], ["O", 0.241, 0.7147, 0.7882], ["B", 0.5609, 0.4153, 0.8128], ["Ti", 0.2064, 0.4241, 0.8937], ["Ti", 0.6756, 0.2782, 0.7969], ["N", 0.5853, 0.0986, 0.7731], ["N", 0.0219, 0.5583, 0.963], ["O", 0.8965, 0.3108, 0.6776], ["N", 0.4362, 0.6912, 0.6693], ["Ti", 0.0846, 0.9024, 0.8349], ["B", 0.5957, 0.3219, 0.8906], ["Ti", 0.8946, 0.7366, 0.8932], ["B", 0.8943, 0.2441, 0.9033], ["N", 0.3467, 0.1268, 0.9568], ["O", 0.1201, 0.5305, 0.9194], ["O", 0.5879, 0.7142, 0.7323], ["O", 0.1733, 0.2968, 0.6352], ["B", 0.5078, 0.6402, 0.6523], ["B", 0.5502, 0.2417, 0.6979], ["O", 0.6928, 0.1753, 0.8254], ["O", 0.3358, 0.5009, 0.7034], ["O", 0.7758, 0.7045, 0.7108], ["Ti", 0.6655, 0.9928, 0.9412], ["O", 0.0613, 0.8647, 0.9107], ["O", 0.0628, 0.7456, 0.6327], ["B", 0.2315, 0.6353, 0.8118], ["B", 0.9765, 0.2814, 0.6957], ["N", 0.0468, 0.5536, 0.7541], ["O", 0.9339, 0.1472, 0.7035], ["O", 0.5966, 0.5977, 0.664], ["O", 0.1168, 0.2638, 0.965], ["O", 0.9266, 0.5867, 0.9185], ["O", 0.3668, 0.2585, 0.6317], ["O", 0.7781, 0.9161, 0.713], ["B", 0.1205, 0.5676, 0.8577], ["O", 0.5442, 0.1889, 0.9014], ["B", 0.1601, 0.6845, 0.7654], ["B", 0.5549, 0.1301, 0.7469], ["Ti", 0.007, 0.716, 0.6689], ["N", 0.2363, 0.8855, 0.8482], ["O", 0.4285, 0.6123, 0.9137], ["B", 0.6204, 0.0335, 0.8252], ["N", 0.6438, 0.9495, 0.8041], ["O", 0.6331, 0.9652, 0.6267], ["B", 0.8537, 0.9372, 0.8515], ["O", 0.2212, 0.3914, 0.7465], ["B", 0.9321, 0.5902, 0.9481], ["B", 0.3899, 0.6391, 0.6982], ["B", 0.183, 0.2651, 0.9413], ["O", 0.8761, 0.356, 0.9087], ["O", 0.7098, 0.7664, 0.7942], ["Ti", 0.8115, 0.6705, 0.7952], ["B", 0.9533, 0.4155, 0.765], ["B", 0.7169, 0.9778, 0.8918], ["O", 0.2218, 0.8769, 0.9616], ["O", 0.4025, 0.8961, 0.6728], ["O", 0.5, 0.6402, 0.623], ["O", 0.3381, 0.6121, 0.8167], ["O", 0.5275, 0.6794, 0.8686], ["B", 0.817, 0.0256, 0.696], ["B", 0.5886, 0.9696, 0.7777], ["B", 0.7287, 0.4896, 0.8502], ["B", 0.3688, 0.9295, 0.8454], ["O", 0.7797, 0.147, 0.9629], ["O", 0.938, 0.8893, 0.8636], ["B", 0.411, 0.5248, 0.9358], ["O", 0.4809, 0.465, 0.8235], ["O", 0.286, 0.397, 0.9303], ["B", 0.5252, 0.7258, 0.896], ["B", 0.9033, 0.3188, 0.6491], ["O", 0.1759, 0.0868, 0.8224], ["B", 0.722, 0.6326, 0.6516], ["O", 0.4997, 0.9663, 0.8424], ["O", 0.6497, 0.3558, 0.9614], ["O", 0.0135, 0.5414, 0.8753], ["N", 0.1544, 0.258, 0.7892], ["N", 0.1872, 0.113, 0.6649], ["Ti", 0.3991, 0.5413, 0.8456], ["B", 0.7119, 0.7771, 0.7191], ["B", 0.84, 0.6575, 0.7286], ["O", 0.2626, 0.9805, 0.6948], ["B", 0.2946, 0.099, 0.6804], ["O", 0.3463, 0.775, 0.6296], ["Ti", 0.6656, 0.5402, 0.9386], ["O", 0.156, 0.1565, 0.9243], ["O", 0.1593, 0.7764, 0.7446], ["B", 0.3946, 0.7866, 0.6566], ["N", 0.5117, 0.5334, 0.9565], ["N", 0.4389, 0.2087, 0.6768], ["N", 0.9834, 0.7772, 0.8079], ["O", 0.82, 0.3794, 0.7728], ["O", 0.3077, 0.3867, 0.8696], ["O", 0.0002, 0.8729, 0.6737], ["B", 0.2822, 0.8746, 0.6854], ["B", 0.1656, 0.1727, 0.8055], ["B", 0.1234, 0.3235, 0.7681], ["O", 0.8144, 0.6047, 0.8654], ["O", 0.795, 0.5637, 0.6615], ["O", 0.8191, 0.6382, 0.7564], ["O", 0.8313, 0.1851, 0.6347], ["N", 0.4929, 0.0166, 0.9571], ["O", 0.5372, 0.8745, 0.7561], ["O", 0.7661, 0.9654, 0.8656], ["B", 0.5053, 0.774, 0.7372], ["O", 0.1687, 0.7409, 0.6843], ["B", 0.7317, 0.0495, 0.6459], ["O", 0.9454, 0.6417, 0.715], ["B", 0.9838, 0.4988, 0.9045], ["O", 0.6428, 0.3619, 0.8638], ["Ti", 0.1327, 0.9914, 0.9385], ["B", 0.043, 0.6532, 0.7354], ["B", 0.3518, 0.9949, 0.9585], ["B", 0.2339, 0.2271, 0.6451], ["O", 0.8572, 0.9541, 0.8227], ["O", 0.0959, 0.3895, 0.7046], ["B", 0.1407, 0.5655, 0.9482], ["O", 0.0038, 0.9546, 0.9636], ["O", 0.5859, 0.4095, 0.9105], ["O", 0.7803, 0.7213, 0.6301], ["O", 0.9586, 0.4382, 0.6347], ["B", 0.7002, 0.4174, 0.6641], ["O", 0.1151, 0.5883, 0.829], ["N", 0.5366, 0.171, 0.7226], ["O", 0.0285, 0.2806, 0.8928], ["N", 0.7837, 0.1032, 0.908], ["O", 0.5179, 0.2993, 0.7962], ["B", 0.4777, 0.2694, 0.6495], ["O", 0.6759, 0.363, 0.6903]]}, "definitions": "The barrier for holes is the channel's valence edge less the insulator's, and that for electrons is the insulator's conduction edge less the channel's. By our own rule, the glass's valence edge passes over one filled level for every 20 anions, which in oxides usually puts it 0.2 to 0.7 eV under the highest, and with nitrogen can put it further. Its conduction edge passes over up to as many empty levels that are spread over fewer than ten atoms.", "run_times": ["r²SCAN and HSE06 on the channel's crystal (4 atoms): 11 s on 16 vCPUs (Intel Xeon).", "melt, quench and vibrations of the glass with PET-MAD, 6 runs (135 atoms): 2,912 to 3,465 s each on 4 vCPUs (AMD EPYC).", "r²SCAN relaxation of the glass in the DFT code, 6 runs (135 atoms): 243 to 1,146 s each on 16 vCPUs (AMD EPYC, Intel Xeon).", "levels of the glass in the DFT code, once with HSE06 and twice with dielectric-dependent PBE0, 6 runs (135 atoms): 278 to 754 s each on 16 vCPUs (AMD EPYC, Intel Xeon).", "melt and quench of the insulator on the channel with PET-MAD, 10 runs (311 atoms): 881 to 1,618 s each on 16 vCPUs (AMD EPYC, Intel Xeon).", "r²SCAN relaxation of the stack in the DFT code, 10 runs (401 atoms): 342 to 1,033 s each on 16 vCPUs (AMD EPYC, Intel Xeon)."]}